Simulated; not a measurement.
{"formula": "MnGaAlSe4", "space_group": "I-4", "property": "band gap and magnetic moments under pressure", "method": {"name": "r²SCAN+rVV10, from cells of slightly less and more volume with the shape and atoms relaxed, at 0 K", "program": "dft", "known_error": "In our tests of r²SCAN on nine mostly stiff crystals without moments, the gap's dE/d ln V was on average 1.0 eV from the measured one and its dE/dP 7 meV per GPa, though a soft crystal's error per GPa can be many times that, and those tests say nothing of a magnet's slopes."}, "notes": ["The remaining notes are on the crystal's structure and ground state.", "Without a U, the gap in r²SCAN+rVV10 of a compound with moments on an open d shell can be several times too narrow.", "r²SCAN+rVV10 can choose the wrong magnetic order, or give one to a crystal that really has none."], "caution": "Some of these results are doubtful; see the notes after them.", "structure": {"cell": {"a": 5.668, "c": 10.735}, "sites": [["Mn", "2a", 0, 0, 0], ["Ga", "2b", 0, 0, 0.5], ["Al", "2c", 0, 0.5, 0.25], ["Se", "8g", 0.2343, 0.2471, 0.6352]], "relaxed_in": "r²SCAN+rVV10", "starting_structure": "a calculated one from the Open Quantum Materials Database"}, "values": {"gap_slope_with_pressure_meV_per_GPa": null, "gap_slope_with_log_volume_eV": null, "least_direct_gap_slope_with_log_volume_eV": null, "log_moment_slope_with_log_volume": 0.06, "hydrostatic_bulk_modulus_GPa": 41.7}, "ground_state": {"method": "r²SCAN+rVV10", "program": "dft", "energy_above_hull_meV_per_atom": 0, "band_gap_eV": 2.2, "magnetic_order": "antiferromagnetic"}, "notes_on_the_results": {"notes": ["With 2% less and more volume (steps of 0.02 in ln V), and the shape and atoms relaxed, in the same magnetic order, the pressure changes by +0.87 and −0.79 GPa, which is a bulk modulus of 41.7 GPa. Each 1% of volume changes a by 0.37% and c by 0.25%.", "The r²SCAN+rVV10 gap changes by −26 meV when squeezed and by +18 meV when stretched. Those make no single slope. The squeezed side alone gives a dE/d ln V of 1.32 eV and the stretched side 0.90, and neither counts as a result.", "The least direct gap changes by +22 meV when squeezed and by −36 meV when stretched. Those make no single slope. The squeezed side alone gives a dE/d ln V of −1.09 eV and the stretched side −1.80, and neither counts as a result.", "The integral of the spin density's size, which is 0.71 μB per atom, changes by −0.11% when squeezed and by +0.11% when stretched, so d ln m/d ln V is 0.06."]}, "run_times": {"this_property": ["r²SCAN+rVV10 relaxation in a fixed cell, 9 runs (14 atoms, 126 k-points, spin-polarised): from 64 s (3 steps) to 1.9 min (4 steps) on 16 vCPUs (AMD EPYC), summing to 13 min.", "r²SCAN+rVV10 single point with band energies, 3 runs (14 atoms, 126 k-points, bands at 62 k-points, spin-polarised): 48 to 66 s each on 16 vCPUs (AMD EPYC), summing to 2.7 min.", "Together these used 4.2 vCPU-hours."]}}